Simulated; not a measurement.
{"film": "amorphous Si₄O₅N₂", "guest": "Cu", "charge": "+1", "method": "Plane-wave PAW DFT in our DFT code, at Γ, in fixed periodic cells with one added atom of the guest. Many starts were proposed by a learned potential, and r²SCAN found every structure here, with a cutoff of 330 eV, coarse grids and a held total spin. Energies are single points at those structures, with a free spin and the program's search for lower electronic states, in r²SCAN, r²SCAN+rVV10 and PBEsol at 570 eV, and in HSE06 and DD-PBE0 at 510 eV. (The cutoffs are smooth, and the program's warnings quote their upper ends, 10% higher.) Another method may prefer another site, spin or path than r²SCAN's. DD-PBE0 is PBE0 with 1/ε∞ of exact exchange, here 0.39. A full shell with a wide gap was tested for a magnetic state only in r²SCAN. There is no spin–orbit coupling, and no thermal or zero-point term. A cell's highest filled and lowest empty Kohn–Sham levels are given where they lie at the guest, shifted for its images, which can put them outside the gap.", "cells": "The film is modelled by 6 periodic cells, with no surface, which were chosen from 32 for a low energy, a wide gap and few dangling bonds. First learned NEP potentials quenched them from the melt at a median rate of about 4 K/ps and a chosen density, with springs against gas molecules, and the learned PET-MAD-S 1.6 annealed those. r²SCAN, in an earlier build of our DFT code, then aged each by keeping whichever of over 100 local disturbances lowered it, and r²SCAN+rVV10 relaxed it to zero stress. This record uses 2 of them.", "check_against_measurements": "This film and charge haven't been checked. In the method's main check, which it missed, singly charged ions' barriers in SiO₂ and As₂Se₃ were about a quarter too low. Six looser comparisons were from 56% too low to 31% too high, and four disputed or doubtful measurements were missed by factors of 2 to 9.", "known_errors": "Cells' barriers scatter by a median 21% of their mean. A missed chain leaves a barrier too high, and a missed site too low. Searched twice as hard from another seed, 11 barriers under 2.8 eV moved by a mean of 7% (37% at worst). Higher ones are usually too high: 11 moved by a mean of 12% (39% at worst), mostly downwards. The RPA, at r²SCAN's structures, differed from 113 full shells' barriers by a mean of 4%, and VASP's r²SCAN from 14 barriers by 1%. In cells four times as large, 9 barriers at charge +1 moved by a mean of 1.4%, and 3 other saddles weren't found again. Real films have rarer and deeper traps, and other defects, than a few small cells do.", "film_alone": {"atoms_in_a_cell": {"N": 20, "O": 50, "Si": 40}, "density_g_per_cm3": 2.5, "r²SCAN_permittivity_at_Γ_as_a_median_of_three_cells": {"static": 4.71, "optical": 2.55}, "gap_at_Γ_eV": {"r²SCAN": 4.7, "r²SCAN+rVV10": 4.6, "PBEsol": 4.09, "HSE06": 5.65, "DD-PBE0": 7.7}}, "definitions": "A cell's barrier is the highest top on the lowest chain of hops found that takes the guest from its lowest site to a site at least 10 Å away, and counts from the lowest site. The search, in r²SCAN, pulled the guest from the low sites in many directions, ran elastic bands between some of them, converged the saddles that mattered, and relaxed to both sides of each. The other methods were run only at the first site and r²SCAN's one or two highest tops, so they can miss their own highest. It's that atom's own barrier, with no field and no other defect. The charge is the whole cell's, and the barrier has no correction for its images. The film's strain energy is that of its atoms as they stand, with the guest taken away, over the untouched film. Its lasting change compares the last site with the first, each emptied and relaxed. Two of the film's atoms count as bonded up to 0.33 Å over their covalent radii's sum, unless both are Si, Ge, B or P and they share two or more N, O or C neighbours. A bond is listed as broken or made only if their distance also changes by over 0.5 Å, and a metal's contacts with metals, Si or Ge aren't listed.", "this_charge's_mean_energy_over_the_stablest_at_mid-gap_eV": {"r²SCAN": 0.0, "HSE06": 0.0}, "mean_barrier_eV": {"r²SCAN": 1.82, "r²SCAN+rVV10": 1.81, "PBEsol": 1.9, "HSE06": 1.77, "DD-PBE0": 1.66}, "methods_spread_percent_of_r²SCAN's": 13, "methods_agree_on_the_cells'_order": true, "rates": {"about": "log₁₀ of the rate a second of such a move, from each method's mean barrier, with an assumed prefactor of 10¹³ a second, no field, and the film and the charge unchanged. An error of 0.2 eV is 1.5 powers of ten at 400 °C.", "100 °C": {"r²SCAN": -11.6, "r²SCAN+rVV10": -11.4, "PBEsol": -12.7, "HSE06": -10.9, "DD-PBE0": -9.4, "r²SCAN's_slowest_and_fastest_cells": [-14.3, -8.9]}, "400 °C": {"r²SCAN": -0.6, "r²SCAN+rVV10": -0.6, "PBEsol": -1.2, "HSE06": -0.3, "DD-PBE0": 0.6, "r²SCAN's_slowest_and_fastest_cells": [-2.2, 0.9]}}, "by_cell": {"cell 1": {"search": "266 pulls and 13 bands met 54 sites and 24 converged saddles, in 7,238 force calls, of which the last 3,690 gained little or nothing.", "barrier_eV": {"r²SCAN": 1.62, "r²SCAN+rVV10": 1.62, "PBEsol": 1.74, "HSE06": 1.58, "DD-PBE0": 1.44, "RPA on r²SCAN's orbitals, at Γ only, with a screening cutoff of 400 eV": 1.51}, "r²SCAN": {"lowest_site": {"film's_bonds_changed": "none", "neighbours_Å": "N 1.89, N 1.95", "guest's_Bader_charge_e": 0.62, "cell's_moment_μB": 0, "highest_filled_level": {"over_the_film's_valence_edge_eV": -0.35, "share_on_the_guest": 0.68}, "film's_strain_energy_eV": 0.51, "atoms_within_3.6_Å_of_the_guest_xyz": "N -0.93 -0.33 1.61; N 0.32 -0.51 -1.85; Si -1.81 -1.67 0.84; Si -0.39 0.88 -2.71; N -1.74 -2.19 -0.80; Si -0.52 -2.08 -1.99; Si 1.85 -1.46 -2.07; N -0.85 2.36 -1.90; Si -0.43 -0.25 3.30; O 3.02 -0.85 -1.14; Si -2.56 0.11 2.29; O 0.30 1.17 3.29; N 0.93 -2.96 -1.71; O -2.36 2.67 0.23; O -3.25 -0.91 1.21"}, "highest_top": {"distance_from_the_lowest_site_Å": 5.3, "film's_bonds_changed_since_then": "none", "neighbours_Å": "O 1.96, O 2.17, O 2.26, O 2.36, N 2.56", "guest's_Bader_charge_e": 0.74, "cell's_moment_μB": 0, "highest_filled_level": {"over_the_film's_valence_edge_eV": 0.5, "share_on_the_guest": 0.83}, "film's_strain_energy_eV": 0.51, "atoms_within_3.6_Å_of_the_guest_xyz": "O 0.63 -1.38 1.25; O -1.41 1.22 -1.10; O -1.48 -0.18 1.70; O 0.96 1.81 -1.17; Si -0.17 1.20 -2.18; N 0.08 -0.44 -2.52; O -0.47 2.41 1.13; Si -0.58 -1.35 2.35; Si -1.69 2.34 0.06; O 1.62 -2.21 -0.92; Si 1.63 -1.19 -2.19; Si 1.56 -2.59 0.64; O 2.68 0.00 -2.02; Si -3.02 0.35 1.49; O -2.97 1.82 0.84"}, "hops": [{"top_eV": 1.62, "neighbours_at_the_top_Å": "O 1.96, O 2.17, O 2.26, O 2.36, N 2.56", "next_site_eV": 1.18, "neighbours_there_Å": "O 1.92, O 1.98, O 2.41", "guest_moves_Å": 6.3, "film's_largest_move_Å": 0.1, "lesser_sites_passed": 3}, {"top_eV": 1.59, "neighbours_at_the_top_Å": "O 2.03, O 2.08, N 2.61", "next_site_eV": 1.27, "neighbours_there_Å": "O 1.97, O 2.11, O 2.25", "guest_moves_Å": 2.8, "film's_largest_move_Å": 0.4, "lesser_sites_passed": 3}, {"top_eV": 1.56, "neighbours_at_the_top_Å": "O 2.10, O 2.10, N 2.43", "next_site_eV": 0.93, "neighbours_there_Å": "N 2.04, O 2.15, N 2.56, O 2.58", "guest_moves_Å": 3.9, "film's_largest_move_Å": 0.4, "lesser_sites_passed": 2}], "film's_bonds_changed_at_the_end": "none", "lasting_change_in_the_film_eV": 0.0}}, "cell 2": {"search": "212 pulls and 16 bands met 70 sites and 18 converged saddles, in 6,466 force calls, of which the last 3,836 gained little or nothing.", "barrier_eV": {"r²SCAN": 2.02, "r²SCAN+rVV10": 2.0, "PBEsol": 2.06, "HSE06": 1.95, "DD-PBE0": 1.89}, "r²SCAN": {"lowest_site": {"film's_bonds_changed": {"broken": {"Si–N": 2, "Si–O": 1}, "made": {"Si–N": 1, "Si–O": 2}}, "neighbours_Å": "N 1.88, N 1.96, O 2.47", "guest's_Bader_charge_e": 0.61, "cell's_moment_μB": 0, "highest_filled_level": {"over_the_film's_valence_edge_eV": -0.38, "share_on_the_guest": 0.57}, "film's_strain_energy_eV": 0.88, "atoms_within_3.6_Å_of_the_guest_xyz": "N -1.51 1.11 -0.16; N 1.77 -0.76 0.36; O 0.54 0.86 2.25; Si 1.96 0.79 1.42; Si -2.09 1.14 -1.73; Si 2.45 -1.39 -1.21; Si -2.60 1.43 1.10; N 0.58 2.96 -1.50; O -0.90 -1.65 -2.88; O 1.54 -1.80 -2.49; O -1.04 1.50 -2.91; O 1.67 1.02 -2.86; Si 2.37 -2.50 1.01; Si -0.60 1.13 3.36"}, "highest_top": {"distance_from_the_lowest_site_Å": 10.3, "film's_bonds_changed_since_then": "none", "neighbours_Å": "O 2.06, O 2.14, O 2.51", "guest's_Bader_charge_e": 0.75, "cell's_moment_μB": 0, "highest_filled_level": {"over_the_film's_valence_edge_eV": -0.44, "share_on_the_guest": 0.89}, "film's_strain_energy_eV": 0.62, "atoms_within_3.6_Å_of_the_guest_xyz": "O 1.63 0.02 -1.26; O -0.19 -1.12 1.81; O -0.60 2.11 -1.21; O 1.61 -2.07 0.27; N -2.48 -1.00 -0.58; O -2.27 1.38 0.71; Si -1.18 2.52 0.28; O -0.26 -2.16 -1.93; Si 0.41 -2.60 1.24; N -0.05 2.54 1.55; Si 2.40 -1.47 -1.02; Si -1.54 -2.50 -0.96; Si -3.00 -0.09 0.78; Si 1.86 1.08 -2.57; Si -1.38 -0.96 2.98; O -2.69 -1.04 2.07"}, "hops": [{"top_eV": 1.7, "neighbours_at_the_top_Å": "N 2.19, O 2.30, N 2.54, N 2.56", "next_site_eV": 1.3, "neighbours_there_Å": "O 1.93, N 1.95, O 2.57", "guest_moves_Å": 4.4, "film's_largest_move_Å": 0.2, "lesser_sites_passed": 1}, {"top_eV": 1.76, "neighbours_at_the_top_Å": "O 2.00, O 2.04, N 2.39, O 2.42, Si 2.64", "next_site_eV": 1.61, "neighbours_there_Å": "O 1.96, O 1.97, O 2.26", "guest_moves_Å": 2.8, "film's_largest_move_Å": 0.3}, {"top_eV": 1.8, "neighbours_at_the_top_Å": "O 2.06, O 2.20", "next_site_eV": 1.23, "neighbours_there_Å": "N 1.93, O 2.04, O 2.43", "guest_moves_Å": 3.0, "film's_largest_move_Å": 0.3, "lesser_sites_passed": 1}, {"top_eV": 2.02, "neighbours_at_the_top_Å": "O 2.06, O 2.14, O 2.51", "next_site_eV": 1.38, "neighbours_there_Å": "O 1.98, N 1.99", "guest_moves_Å": 4.8, "film's_largest_move_Å": 0.3, "lesser_sites_passed": 3}], "film's_bonds_changed_at_the_end": "none", "lasting_change_in_the_film_eV": 0.0}}}, "run_times": ["further relaxations at one charge, in r²SCAN at the searches' cutoff, in our DFT code, 2 runs (111 atoms): 65 to 81 s each on one H200.", "a stretch of the search for hops, in r²SCAN at the searches' cutoff, in our DFT code, 2 runs (111 atoms): 644 to 814 s each on one H200.", "single points in r²SCAN, with the search for lower states, in our DFT code, 6 runs (110 to 111 atoms): 106 to 444 s each on 8 vCPUs (AMD EPYC, Intel Xeon).", "single points in r²SCAN, then r²SCAN+rVV10, then PBEsol, with the search for lower states, in our DFT code, 5 runs (111 atoms): 138 to 209 s each on 8 vCPUs (AMD EPYC).", "single points in HSE06, then DD-PBE0, with the search for lower states, in our DFT code, 5 runs (111 atoms): 14 to 19 s each on one H200.", "relaxations of the film with the guest taken out, in r²SCAN at the searches' cutoff, in our DFT code, 2 runs (110 atoms): 176 to 208 s each on 4 vCPUs (Intel Xeon).", "single point with r²SCAN, then the RPA, in our DFT code, 3 runs (111 atoms): 40 s each on one H200.", "bands that could complete a lower chain, in r²SCAN at the searches' cutoff, in our DFT code (111 atoms): 33 s on one H100."]}